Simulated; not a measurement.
{"formula": "Hf5Mn4Rh", "space_group": "P4/mmm", "property": "magnetic ground state among collinear orders", "method": {"name": "r²SCAN", "program": "dft", "known_error": "On metals of V to Ni other than oxides and halides in our tests, it told rightly whether a magnet has a net moment or is an antiferromagnet in 82 of 96, made strong magnets' net moments 14% too large on average, and gave moments to 13 of 22 that have no magnetic order. Its competing phases and elements may have used any of our builds. Put on one zero, their energies agreed within 0.13 meV per atom in nine of ten, but about one magnetic run in fifty ended in another state."}, "notes": ["The moments are spins alone, and a site's is that within a sphere whose radius is about 0.4 of its atom's shortest bond.", "A label such as Hf2 counts that element's sites, in the structure's order.", "The values with spin–orbit coupling rest on a further run, with no atom moved and the spins started along c. All the others leave it out.", "Plain r²SCAN's moments in the antiferromagnetic metals that we tested were about right where the measured ones are large, but 1 to 2 μB too high where those are about 2 μB or less. Plain r²SCAN also gives moments, small or large, to many metals that have no magnetic order.", "r²SCAN's large moments on Mn made several metals' volumes over 5% too large in our tests."], "caution": "Some of these results are doubtful; see the notes after them.", "structure": {"cell": {"a": 3.192, "c": 16.241}, "sites": [["Hf", "1a", 0, 0, 0], ["Hf", "2g", 0, 0, 0.2099], ["Hf", "2g", 0, 0, 0.3969], ["Mn", "2h", 0.5, 0.5, 0.1027], ["Mn", "2h", 0.5, 0.5, 0.3035], ["Rh", "1d", 0.5, 0.5, 0.5]], "relaxed_in": "r²SCAN", "starting_structure": "a calculated one from the Alexandria database"}, "values": {"magnetic_order": "antiferromagnetic", "kind_of_order_is_decided_in_this_method": true, "net_moment_μB_per_formula_unit": 0.0, "site_moments_μB": {"Hf2": [0.2, -0.2], "Mn1": [3.01, -3.01], "Mn2": [0.04, -0.04]}, "with_spin_orbit": {"sizes_of_spin_moments_μB": {"Hf": {"from": 0.0, "to": 0.2}, "Mn": {"from": 0.04, "to": 3.03}}}, "without_it_on_the_same_k_points": {"sizes_of_spin_moments_μB": {"Hf": {"from": 0.0, "to": 0.2}, "Mn": {"from": 0.03, "to": 3.01}}}, "list_of_orders": [{"order": "the ground state's order (spins opposed in all of the Mn1–Mn1 pairs at 3.19 Å, none at 3.21 Å and all at 12.85 Å)", "energy_meV_per_magnetic_atom": -33}, {"order": "spins opposed in none of the Mn1–Mn1 pairs at 3.19 Å, none at 3.21 Å and all at 12.85 Å", "energy_meV_per_magnetic_atom": -3.9}, {"order": "parallel spins", "energy_meV_per_magnetic_atom": 0}, {"order": "spins opposed in none of the Mn1–Mn1 pairs at 3.19 Å, half at 3.21 Å and none at 12.85 Å", "energy_meV_per_magnetic_atom": 10.2}]}, "ground_state": {"method": "r²SCAN", "program": "dft", "energy_above_hull_meV_per_atom": 88}, "notes_on_the_results": {"notes": ["By their coarse meshes of k-points, the list's energies can be several meV off.", "Spins are parallel out to 3.19 Å, and opposed in all of the Mn1–Mn1 pairs at 3.34 Å and in none at 4.51 Å. The spins form alternating (001) layers, 3.3 to 12.9 Å apart.", "This is the lowest state found from 19 collinear starts. The list's distances and energies, per magnetic atom, are from rougher runs with fewer k-points, on the structure relaxed from parallel spins. With the two compared states relaxed and with the full k-points, this state lies 44 meV per magnetic atom below parallel spins. The list leaves out further states, from +127 up. The atoms that count as magnetic here are half of the Mn."]}}